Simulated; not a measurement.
{"formula": "La6Co13Pb", "space_group": "I4/mcm", "property": "Bader charges", "method": {"name": "r²SCAN, with Bader's analysis of the density", "program": "our DFT code", "known_error": "In our tests on over 100 crystals, our DFT code's and VASP's mean charges of an element differed by 0.01 e in the median, and by about 0.3 e at most, in perchlorates, where our DFT code's match a calculation with all the electrons."}, "notes": ["Sites are numbered by element in the order of the structure's list, and are given only where an element's atoms differ by 0.05 e or more.", "A Bader charge is not an oxidation state: in a salt it's usually smaller, and in an alloy it also counts how the atoms share the space.", "Our own script averages the atoms' charges, and gives any maximum of the density on a bond between two like atoms of a non-metal or metalloid to those atoms.", "Electrons between the atoms, as in an electride, count as an atom's unless the density has a maximum there.", "The values leave out spin–orbit coupling.", "The remaining notes are on the crystal's structure and ground state.", "r²SCAN puts the magnetic metals Cr, Fe and Co too low in energy beside many of their compounds, so one that has been made can seem unstable, most of all where that element is among its competing phases.", "r²SCAN can give a metal moments that are too large, or that the real one lacks, and can choose the wrong order."], "structure": {"cell": {"a": 7.949, "c": 24.244}, "sites": [["La", "8f", 0, 0, 0.1023], ["La", "16l", 0.1562, 0.6562, 0.1821], ["Co", "4d", 0, 0.5, 0], ["Co", "16k", 0.064, 0.2096, 0], ["Co", "16l", 0.1124, 0.6124, 0.4146], ["Co", "16l", 0.1791, 0.6791, 0.0543], ["Pb", "4a", 0, 0, 0.25]], "relaxed_in": "r²SCAN", "starting_structure": "a calculated one from the Materials Project"}, "values": {"mean_charges_e": {"La": 1.06, "Co": -0.34, "Pb": -1.98}, "charges_of_unlike_sites_e": {"La1": 1.25, "La2": 0.96, "Co1": -0.15, "Co2": -0.16, "Co3": -0.58, "Co4": -0.31}, "mean_basin_volumes_Å3": {"La": 26.5, "Co": 14.0, "Pb": 42.8}}, "ground_state": {"method": "r²SCAN", "program": "our DFT code", "energy_above_hull_meV_per_atom": 14, "magnetic_order": "ferromagnetic"}, "run_times": {"this_property": ["Our DFT code, r²SCAN single point with Bader charges (40 atoms, 128 k-points, spin-polarised): 6.4 min on 16 vCPUs (Intel Xeon)."]}}